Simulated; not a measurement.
{"formula": "SrCu4Ag8", "space_group": "I4/mmm", "property": "relaxed structure and formation energy", "method": {"name": "r²SCAN", "program": "dft", "known_error": "On alloys and other crystals with few anions or none in our tests, it missed measured formation enthalpies by 0.05 eV per atom and volumes by 1.5% on average. Its competing phases and elements may have used any of our builds. Put on one zero, their energies agreed within 0.13 meV per atom in nine of ten, but about one magnetic run in fifty ended in another state."}, "notes": ["A learned potential took the relaxation's first steps, and DFT finished it. No distortion of lower symmetry was looked for, except any that an order of spins or orbitals brings, so the crystal may be unstable against one.", "The hull is built from a list of measured and predicted phases of these elements, in the same method. Most of those were relaxed by a learned potential and then loosely by DFT, which in a few left the potential's cell as it was.", "In our tests the cohesive energies of 22 transition metals missed by 0.4 eV per atom on average, and a compound carries its elements' errors in proportion.", "The states at the Fermi level are averaged over about 0.1 eV.", "A label such as Ag1 counts that element's sites, in the structure's order.", "The formation energy is relative to fcc Sr (ferromagnetic in r²SCAN, unlike the real metal; the moments lower that metal by about 8 meV per Sr atom), fcc Cu and fcc Ag.", "Our list of phases has no other structure of this formula, so none was compared."], "structure": {"cell": {"a": 9.251, "c": 5.167}, "sites": [["Sr", "2a", 0, 0, 0], ["Cu", "8f", 0.25, 0.25, 0.25], ["Ag", "8i", 0.3495, 0, 0], ["Ag", "8j", 0.2769, 0.5, 0]], "relaxed_in": "r²SCAN", "before_relaxation": {"source": "a calculated one from the Alexandria database", "space_group": "I4/mmm", "cell": {"a": 9.433, "c": 5.182}, "sites": [["Sr", "2a", 0, 0, 0], ["Cu", "8f", 0.25, 0.25, 0.25], ["Ag", "8i", 0.3505, 0, 0], ["Ag", "8j", 0.2783, 0.5, 0]]}}, "values": {"formation_energy_eV_per_atom": -0.032, "energy_above_hull_meV_per_atom": 51, "cohesive_energy_eV_per_atom": 3.13, "band_gap_eV": 0.0, "states_at_fermi_level_per_eV_per_atom": 0.29, "unenhanced_sommerfeld_coefficient_mJ_per_K2_per_mol_of_atoms": 0.69, "density_g_per_cm3": 9.05, "volume_Å3_per_atom": 17.01, "magnetic_order": "none", "dimensions_of_bonding": 3, "is_polar": false, "nearest_neighbours_Å": {"Cu–Cu": 2.58, "Cu–Ag": 2.66, "Ag–Ag": 2.78, "Sr–Ag": 3.23}, "neighbours": {"Sr": "12 Ag (4 at 3.23 and 8 at 3.31 Å) and 8 Cu at 3.52 Å", "Cu": "2 Cu at 2.58 Å, 8 Ag (4 at 2.66 and 4 at 2.80 Å) and 2 Sr at 3.52 Å [icosahedron]", "Ag1": "9 Ag at 2.78 to 3.25 Å, 4 Cu at 2.80 Å and 1 Sr at 3.23 Å", "Ag2": "4 Cu at 2.66 Å, 6 Ag (2 at 2.84 and 4 at 2.92 Å) and 2 Sr at 3.31 Å [distorted icosahedron]"}, "lowest_mixture_of_other_formulas": [{"formula": "SrAg5", "space_group": "P6/mmm", "share_of_atoms": 0.462, "formation_energy_eV_per_atom": -0.181, "structure_is_from": "the Materials Project"}, {"formula": "Cu", "share_of_atoms": 0.308}, {"formula": "Ag", "share_of_atoms": 0.231}], "energy_above_that_mixture_meV_per_atom": 51}, "notes_on_the_results": {"notes": ["No lower state came from starting with parallel spins."]}, "run_times": {"relaxation_and_ground_state": ["The learned potential PET-MAD, first guess at the structure, which DFT may not use (13 atoms): 14 s on 4 vCPUs (AMD EPYC).", "r²SCAN single point, 5 runs (13 atoms): from 23 s (45 k-points, spin-polarised) to 47 s (384 k-points) on 4 vCPUs (Intel Xeon), summing to 2.8 min.", "r²SCAN relaxation, 2 runs (13 atoms, 4 steps): 8 s (160 k-points) and 18 s (384 k-points) on 16 vCPUs (Intel Xeon).", "r²SCAN single point with band energies (13 atoms, 256 k-points, bands at 129 k-points): 19 s on 16 vCPUs (Intel Xeon).", "Together these used 24 vCPU-minutes."]}}